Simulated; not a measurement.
{"conductor": "NiSi (MnP type)", "space_group": "Pnma", "boundary": "(111) twin boundary", "disorientation_deg": 83, "guest": "Ti in place of Si", "series": ["The resistance that guests add to the (111) twin boundary of NiSi (MnP type)", "The resistance that Ti adds to conductors' grain boundaries"], "method": "Landauer transmission at zero bias between two semi-infinite perfect crystals, from plane-wave PAW DFT in our DFT code, in r²SCAN, PBEsol and LAK (the meta-GGA of Lebeda, Aschebrock and Kümmel), all on one structure. The junction's potential comes from a slab of 160 atoms, with about 15 Å or more of each crystal, k-points that span 38 Å or more, a Gaussian smearing of 0.1 eV and no search for lower electronic states. Each crystal's potential comes from a bulk run of its own. The plane waves fade out smoothly around 480 eV in r²SCAN, 360 eV in PBEsol and 570 eV in LAK. The conductance per area, G, is averaged over the electrons' energies at 300 K, with the atoms at rest, and is summed over 639 inequivalent k-points in r²SCAN, which the program refined. With G₁ and G₂ the perfect crystals' ballistic conductances, the specific resistance is 1/G − (1/G₁ + 1/G₂)/2, a formula that takes the arriving electrons' directions to be randomised. 1 fΩ m² is 10⁻¹⁵ Ω m². Those sizes and methods are of the cell with 2.63 guests per nm². The clean boundary has the same cutoffs, in its own repeat.", "structure_found_by": "The clean boundary is flat, ordered and at 0 K. 1,863 trials on interatomic potentials, ranked by the learned potential PET-MAD, proposed its forms, at the crystal's own composition. r²SCAN relaxed the best in a periodic bicrystal, whose boundaries are about 13 Å apart, and this is the lowest that ended soundly, or the simplest that ties with it. It was then set between two perfect crystals at r²SCAN's lattice, which were held at the offset of that bicrystal's grains, and r²SCAN relaxed the 20 Å between them again, in a slab with about 7 Å or more of each. At 0.88 guests per nm², a learned potential proposed the guest's sites, r²SCAN relaxed 5 of them, and the lowest sound one was taken. Each denser cell starts from that site in a smaller repeat, with no new search, so it needn't be the lowest form at its coverage, and whether it would form wasn't calculated. Every cell was relaxed as a bicrystal with guests at one of its two boundaries, whose grains could part and slide, and then between perfect crystals as the clean one was. The guests are an ordered array, and not a random one. The dilute guest had no moment over 0.1 μB, so no cell has spin.", "tests": "On 15 ordered grain boundaries in 11 conductors, 25 Å of each crystal in the slab changed the resistance by at most 0.5%. Relaxing a region about 10 Å thicker around each of those boundaries changed its resistance by at most 2%. As a second code, SIESTA with TBtrans repeated 200 of our smaller ordered boundaries in PBEsol, on the same structures and by the same formula. Of those, 95 had a guest, and 183 were drawn at random. It gave no result on 2 more. Our DFT code's whole resistance differed from SIESTA's by a median 1.3%, and by at most 20%. In seven null tests, in which the guest was the host's own atom in a shaken supercell, the resistance came within 1.5% of the clean boundary's, and our margin for a real change is twice that. Without the refined run, what the guests add in the main method moved by a median 0.2% of the clean boundary's resistance, and by at most 3%, in 51 cells of 19 cases. A null test at copper's coherent twin was then 3.6% off, so without that run the margin is 7% at a boundary that reflects under a tenth.", "lab_check": "We found no usable measurement of what a known amount of an impurity adds to a boundary's resistance. On elemental metals' clean boundaries this method missed its lab check, as in earlier studies, since real polycrystals resisted up to several times as much.", "the_dilute_site": {"about": "In r²SCAN, PBEsol and RPBE, on r²SCAN's structures, scaled to each method's lattice, at a fixed length and at 0 K. A negative energy favours the boundary over the guest's lowest such site in the bulk. In 20 tests, twice the area moved such an energy by about 0.04 eV on average (3 to 6% of the mean size), and by 0.2 eV at most. The lab check above isn't of these energies.", "sort": "in place of Si", "distance_from_the_boundary's_plane_A": 1.36, "segregation_energy_eV": {"r²SCAN": -0.43, "PBEsol": -0.46, "RPBE": -0.39}}, "by_coverage": [{"guests_per_nm2": 0.88, "guests'_spacing_along_their_rows_and_between_those_A": [10.1, 11.3], "doubts": ["Some of these results are doubtful; see the notes after them."], "results": {"r²SCAN": {"specific_resistance_fOhm_m2": 1.66, "conductance_per_fOhm_m2": 0.3039, "perfect_crystal's_ballistic_conductance_per_fOhm_m2": 0.612, "percent_of_channels_reflected": 50.4, "program's_estimate_of_the_k_sum's_error_in_the_conductance_percent": 0.8}, "PBEsol": {"specific_resistance_fOhm_m2": 1.58, "conductance_per_fOhm_m2": 0.3137, "perfect_crystal's_ballistic_conductance_per_fOhm_m2": 0.621, "percent_of_channels_reflected": 49.5, "program's_estimate_of_the_k_sum's_error_in_the_conductance_percent": 0.7}, "LAK": {"specific_resistance_fOhm_m2": 1.72, "conductance_per_fOhm_m2": 0.2967, "perfect_crystal's_ballistic_conductance_per_fOhm_m2": 0.607, "percent_of_channels_reflected": 51.1, "program's_estimate_of_the_k_sum's_error_in_the_conductance_percent": 0.6}}, "clean_boundary's_specific_resistance_fOhm_m2": {"r²SCAN": 1.55, "PBEsol": 1.47, "LAK": 1.63}, "added_resistance_fOhm_m2": {"r²SCAN": 0.1, "PBEsol": 0.11, "LAK": 0.1}, "added_as_percent_of_the_clean": {"r²SCAN": 7, "PBEsol": 7, "LAK": 6}, "agreement": "All 3 methods with a value have it raise the resistance, by 6% to 7%.", "in_r²SCAN": {"guest's_neighbours_within_1.25_times_its_shortest_bonds_A": {"Ni": [2.38, 2.42, 2.44, 2.52, 2.53, 2.6], "Si": [2.71, 2.82, 2.9, 2.91]}, "widening_over_the_clean_boundary_A": 0.02, "grains'_slide_from_the_start_A": 0.09, "largest_change_in_a_distance_under_3.5_A_from_the_start_A": 0.04, "guest's_Bader_charge_e": "left out, as the program doubted its basins"}, "notes_on_the_results": {"doubts": ["In r²SCAN and PBEsol and LAK this cell or the clean one lacks the second, refined self-consistent run, so their difference is less sure."]}}, {"guests_per_nm2": 2.63, "guests'_spacing_along_their_rows_and_between_those_A": [6.1, 6.2], "doubts": ["Some of these results are doubtful; see the notes after them."], "results": {"r²SCAN": {"specific_resistance_fOhm_m2": 2.02, "conductance_per_fOhm_m2": 0.2738, "perfect_crystal's_ballistic_conductance_per_fOhm_m2": 0.612, "percent_of_channels_reflected": 55.3, "program's_estimate_of_the_k_sum's_error_in_the_conductance_percent": 0.7}, "PBEsol": {"specific_resistance_fOhm_m2": 1.93, "conductance_per_fOhm_m2": 0.2822, "perfect_crystal's_ballistic_conductance_per_fOhm_m2": 0.621, "percent_of_channels_reflected": 54.6, "program's_estimate_of_the_k_sum's_error_in_the_conductance_percent": 0.7}, "LAK": {"specific_resistance_fOhm_m2": 2.09, "conductance_per_fOhm_m2": 0.2674, "perfect_crystal's_ballistic_conductance_per_fOhm_m2": 0.607, "percent_of_channels_reflected": 56.0, "program's_estimate_of_the_k_sum's_error_in_the_conductance_percent": 0.7}}, "clean_boundary's_specific_resistance_fOhm_m2": {"r²SCAN": 1.55, "PBEsol": 1.47, "LAK": 1.63}, "added_resistance_fOhm_m2": {"r²SCAN": 0.47, "PBEsol": 0.46, "LAK": 0.47}, "added_as_percent_of_the_clean": {"r²SCAN": 30, "PBEsol": 31, "LAK": 29}, "agreement": "All 3 methods with a value have it raise the resistance, by 29% to 31%.", "in_r²SCAN": {"guest's_neighbours_within_1.25_times_its_shortest_bonds_A": {"Ni": [2.4, 2.42, 2.45, 2.54, 2.66, 2.66, 2.97], "Si": [2.69, 2.83, 2.85, 2.89, 2.93]}, "widening_over_the_clean_boundary_A": 0.01, "grains'_slide_from_the_start_A": 0.58, "largest_change_in_a_distance_under_3.5_A_from_the_start_A": 0.53, "guest's_Bader_charge_e": 1.45}, "notes_on_the_results": {"doubts": ["From its start at the searched site the grains slid by 0.6 Å, and neighbours' distances changed by up to 0.5 Å. So the boundary has changed its form, and the added resistance includes that.", "In r²SCAN and PBEsol and LAK this cell or the clean one lacks the second, refined self-consistent run, so their difference is less sure."]}}], "the_boundary": {"about": "In r²SCAN, for the clean boundary in the periodic bicrystal. A bond joins unlike atoms within 2.94 Å. An atom is disturbed if its neighbours lie, as a root mean square, over a tenth of the shortest bond from their places in either grain.", "lattice_constants_A": [5.111, 3.345, 5.569], "energy_J_m2": 0.748, "excess_volume_A3_per_A2": 0.21, "repeat's_area_A2": 38.1, "the_boundary's_plane_is": "a mirror", "disturbed_atoms_per_nm2": 36.8, "net_bonds_missing_per_nm2": 10.5, "shortest_distances_A": {"bicrystal": {"Ni–Ni": 2.59, "Ni–Si": 2.23, "Si–Si": 2.27}, "bulk": {"Ni–Ni": 2.64, "Ni–Si": 2.26, "Si–Si": 2.65}}}, "structure_at_2.63_guests_per_nm2": {"guest's_place_among_the_atoms_between_counted_from_0": 28, "repeat_in_the_plane_A": [[6.1081, 0.0, 0.0], [-1.8314, 6.2326, 0.0]], "lower_crystal": {"fills_the_heights_below_A": 2.605, "vectors_A": [[6.1081, 0.0, 0.0], [-1.8314, 6.2326, 0.0], [-1.8314, 1.2567, 2.5006]], "atoms_A": [["Ni", -0.726, -0.023, 2.471], ["Ni", 0.431, 3.703, 3.683], ["Ni", 2.569, 3.723, 5.239], ["Ni", 1.412, -0.002, 4.027], ["Si", 0.006, 3.205, 1.385], ["Si", -0.301, 1.525, 4.242], ["Si", 1.837, 0.495, 6.325], ["Si", 2.144, 2.176, 3.469]]}, "atoms_between_A": [["Ni", 4.403, 2.462, 2.732], ["Si", 2.146, 2.166, 3.47], ["Ni", 0.432, 3.695, 3.685], ["Si", 1.837, 5.459, 3.823], ["Si", 4.282, 4.456, 3.884], ["Ni", 1.415, -0.008, 4.035], ["Si", -0.297, 1.522, 4.235], ["Ni", 3.557, 1.219, 4.965], ["Ni", 2.562, 3.708, 5.236], ["Si", 0.325, 3.419, 5.983], ["Ni", -1.39, 4.941, 6.173], ["Si", 1.86, 0.468, 6.348], ["Si", 2.47, 5.702, 6.393], ["Ni", 5.698, 1.234, 6.512], ["Si", 3.971, 2.758, 6.713], ["Ni", 1.71, 2.456, 7.504], ["Ni", 0.796, 4.962, 7.743], ["Si", 4.587, 4.614, 8.447], ["Ni", 2.87, 6.142, 8.729], ["Si", 0.001, 1.655, 8.806], ["Si", 2.484, 0.702, 8.935], ["Ni", 3.913, 2.443, 8.971], ["Si", 2.235, 3.965, 9.32], ["Ni", -0.023, 3.676, 9.827], ["Ni", -1.135, 6.114, 10.194], ["Ni", 2.863, 1.237, 11.175], ["Si", 2.798, 5.944, 11.232], ["Si", 0.552, 1.905, 11.271], ["Ti", 4.251, 3.495, 11.389], ["Ni", 1.862, 3.662, 11.547], ["Si", 0.326, 5.278, 11.622], ["Ni", 5.039, 1.618, 12.755], ["Ni", 4.365, 5.504, 12.939], ["Si", 0.481, 5.811, 13.855], ["Si", 0.742, 2.545, 13.868], ["Ni", 2.205, 4.25, 13.976], ["Si", 4.436, 3.488, 14.071], ["Ni", 2.943, 1.75, 14.233], ["Si", 4.691, 0.179, 14.473], ["Ni", 0.817, 0.586, 15.167], ["Ni", -0.009, 4.249, 15.488], ["Si", 2.263, 4.581, 16.205], ["Ni", 3.977, 3.069, 16.407], ["Si", 2.571, 1.294, 16.499], ["Si", 0.114, 2.28, 16.61], ["Ni", 4.82, 0.526, 16.762], ["Si", -1.398, 5.244, 16.956], ["Ni", 0.849, 5.53, 17.699], ["Ni", 1.832, 3.039, 17.951], ["Si", 4.091, 3.336, 18.687], ["Ni", -0.306, 1.804, 18.909], ["Si", 4.392, 0.042, 19.05], ["Si", 1.951, 1.046, 19.093], ["Ni", -1.287, 5.513, 19.252], ["Si", 0.426, 3.981, 19.46], ["Ni", 2.683, 4.28, 20.192], ["Ni", 3.654, 1.793, 20.455], ["Si", -0.199, 2.088, 21.193], ["Ni", 1.518, 0.563, 21.398], ["Si", 4.389, 5.028, 21.552], ["Si", 1.942, 6.032, 21.607], ["Ni", 0.536, 4.265, 21.745], ["Si", 2.248, 2.737, 21.961], ["Ni", 4.503, 3.031, 22.696]], "upper_crystal": {"fills_the_heights_above_A": 22.826, "vectors_A": [[-6.1081, 0.0, 0.0], [1.8314, -6.2326, 0.0], [1.8314, -1.2567, 2.5006]], "atoms_A": [["Ni", 2.671, 4.293, 20.192], ["Ni", 1.514, 0.567, 21.404], ["Ni", -0.625, 0.547, 22.96], ["Ni", 0.532, 4.272, 21.748], ["Si", 1.939, 1.065, 19.106], ["Si", 2.246, 2.745, 21.962], ["Si", 0.107, 3.775, 24.046], ["Si", -0.2, 2.095, 21.189]]}}, "run_times": ["r²SCAN relaxation between two leads, in our DFT code (110 atoms): 18 s on one H200.", "r²SCAN relaxation of a bicrystal and its third vector, in our DFT code, 2 runs (80 to 240 atoms): 14 to 21 s each on one H100.", "r²SCAN relaxation of a bicrystal and its third vector, in our DFT code, 2 runs (80 to 240 atoms): 52 to 70 s each on 32 vCPUs (AMD EPYC, AMD EPYC 9755).", "r²SCAN relaxation between two leads, in our DFT code, 2 runs (110 to 330 atoms): 16 to 30 s each on one H100.", "r²SCAN transmission in our DFT code, 2 runs (160 to 480 atoms): 134 to 696 s each on one H100.", "PBEsol transmission in our DFT code, 2 runs (160 to 480 atoms): 94 to 417 s each on one H100.", "LAK transmission in our DFT code (480 atoms): 703 s on one H100.", "r²SCAN transmission in our DFT code (160 atoms): 1,984 s on 32 vCPUs (AMD EPYC 9755).", "PBEsol transmission in our DFT code (160 atoms): 1,133 s on 32 vCPUs (Intel Xeon).", "LAK transmission in our DFT code, 2 runs (160 atoms): 3,006 to 6,741 s each on 32 vCPUs (AMD EPYC 9755, Intel Xeon)."]}